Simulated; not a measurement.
{"formula": "Ba3CrO6", "space_group": "Cmc2_1", "property": "lattice thermal conductivity", "of": {"temperature_K": 300}, "method": {"name": "the phonons' Boltzmann equation with three-phonon, four-phonon and isotope scattering, and wave-like tunnelling between branches, on forces from r²SCAN", "program": "The DFT code, phono3py 4.13 and FourPhonon 1.3, with our own scripts for the force constants", "known_error": "In our tests near 300 K, some in PBEsol, crystals that were too anharmonic for this method or had imaginary modes came out at 0.3 to 4 times the measured value."}, "notes": ["The crystal is taken as perfectly ordered, and any mixing of its elements on one kind of site, as in a solid solution, would usually lower the conductivity, and greatly if their masses differ widely.", "An element's sites are numbered in the order in which the structure lists them.", "Wavevectors q are in the reciprocal axes of the conventional cell."], "caution": "Some of these results are doubtful; see the notes after them.", "values": {"conductivity_W_per_m_K": null}, "structure": {"cell": {"a": 10.083, "b": 12.743, "c": 6.285}, "sites": [["Ba", "4a", 0, 0.0964, 0], ["Ba", "8b", 0.206, 0.4017, 0.0157], ["Cr", "4a", 0, 0.3142, 0.5646], ["O", "4a", 0, 0.3038, 0.3037], ["O", "4a", 0, 0.4385, 0.6426], ["O", "8b", 0.1315, 0.2579, 0.6694], ["O", "8b", 0.1624, 0.0046, 0.2599]], "relaxed_in": "r²SCAN", "starting_structure": "a calculated one from the Alexandria database"}, "ground_state": {"method": "r²SCAN", "program": "dft", "energy_above_hull_meV_per_atom": 18, "magnetic_order": "none"}, "notes_on_the_results": {"notes": ["The conductivity isn't settled, since the calculation gives its phonons a mean width of 18.3% of their frequencies, counting none as over 100%, which is too wide for the method, whose limit is 8%. That width may be the method's error, since the crystal has stiff bonds, with phonons up to 928 cm⁻¹, and where such bonds swing, as in a molecular ion, this method can overstate four-phonon scattering. Without four-phonon scattering, whose calculated rates are unsure once they are so high, the mean width would be 4.1%. The fitted force constants give no imaginary phonon.", "The solution itself came to 0.63 W/(m K), as a mean over directions. That and the figures below may be far off, and count as no values. In our tests, crystals that were too anharmonic mostly came out at 0.4 to 0.9 times their measured conductivities, but CuI at 4 times. The force constants were fitted to the forces in 70 randomly displaced supercells, with Born charges found by perturbation theory with r²SCAN.", "By direction, the solution came to 0.45 W/(m K) along a, 0.37 along b and 1.08 along c.", "The heat capacity is 1.67 MJ/(m³ K). In displacements as large as classical thermal motion's, the cubic forces are 17% of the harmonic ones. The strongest bonds set that figure, which says little of a loosely held atom. Over all the modes, most of which carry little heat, the phonons' widths are on average 18.3% of their frequencies, and would be 4.1% without four-phonon scattering. Four-phonon collisions make 32% of the scattering of those that carry the heat.", "Half of the heat is carried by phonons below 250 cm⁻¹, and nine tenths below 425, in a spectrum that reaches 928 and whose widest gap runs from 477 to 859. Half is carried by free paths of over 1.6 nm, in modes that hold 3.7% of the heat capacity. Half is carried by phonons that are faster than 1.9 km/s, and half by those that live longer than 0.80 ps. These medians follow whichever modes still carry the heat, so more scattering can raise them. Those figures are of the mean over directions. In the worst one, half of the heat is carried by modes that hold 0.34% of the heat capacity, and the carriers' velocities have a median component that way of 1.1 km/s, and their lifetimes a median of 2.0 ps. In the best, those are 3.1%, 2.1 km/s and 0.75 ps.", "By frequency, in steps of 50 cm⁻¹ from zero, the shares of the heat are 28, 5, 8, 1, 8, 10, 14, 11 and 12%, with 3% above 450. By branch, counted from the lowest at each wavevector, the first 6 carry 8, 10, 8, 2, 2 and 0%, and the other 54 together 70%.", "These are the 8 modes with the largest shares of the heat on this mesh of 450 wavevectors, each with its number of equivalent wavevectors, its frequency, speed and lifetime, and their joint share: branch 3 at q = (0, 0, 1/9), ×2, 25 cm⁻¹, 4.1 km/s, 5.3 ps, 2.1%; branch 3 at q = (0, 1/5, 0), ×2, 17 cm⁻¹, 3.3 km/s, 6.7 ps, 1.5%; branch 3 at q = (0, 1/5, 1/9), ×4, 27 cm⁻¹, 3.6 km/s, 2.8 ps, 1.4%; branch 2 at q = (1/5, 1/5, 1/9), ×8, 21 cm⁻¹, 1.9 km/s, 4.8 ps, 1.3%; branch 1 at q = (1/5, 1/5, 1/9), ×8, 17 cm⁻¹, 1.6 km/s, 6.2 ps, 1.2%; branch 2 at q = (0, 1/5, 0), ×2, 9 cm⁻¹, 1.7 km/s, 18 ps, 1.1%; branch 1 at q = (1/5, 0, 0), ×2, 11 cm⁻¹, 1.6 km/s, 14 ps, 1.0%; branch 2 at q = (1/5, 1/5, 0), ×4, 16 cm⁻¹, 1.8 km/s, 5.7 ps, 0.8%. The modes nearest Γ also stand for the longer waves that the mesh misses, so their shares, and those of the lowest frequencies, depend on the mesh. The four-phonon rates are sampled at random, so the lifetime and share of a mode that is scattered mostly that way can be far off.", "It would be 53% higher without four-phonon scattering, the same with one isotope of each element, and the same by relaxation times, which treat every collision as resisting the flow. Tunnelling between modes gives 46% of it, or 0.29 W/(m K), which is left out of the shares of the heat above. Our own correction for the longest sound waves, which phono3py's mesh samples poorly, gives 3% of the conductivity. In grains of 100 nm, whose walls scatter every phonon, it is 0.62 W/(m K), or 98% as much. That includes 0.29 W/(m K) of tunnelling, which was calculated again with the walls' scattering added to the modes' widths. Of the heat in those grains, tunnelling aside, half is carried below 262 cm⁻¹ and nine tenths below 426, and the lowest three branches carry 24%. With tunnelling, the conductivity within such a grain is 0.44 W/(m K) along a, 0.36 along b and 1.06 along c. Tunnelling isn't calculated again for the mean values without four-phonon scattering and with one isotope of each element, but is held at 0.29 W/(m K).", "By the fitted force constants, the lowest optical mode at Γ is 35 cm⁻¹, with 73% of its kinetic energy on Ba (61% on Ba2 and 12% on Ba1) and 18% on O (13% on O3); and the lowest mode of the waves that double the cell, at q = (1/2, 1/2, 0), is 27 cm⁻¹, with 82% of its kinetic energy on Ba (42% on Ba2 and 40% on Ba1) and 15% on O. Under 40 cm⁻¹ the fit can be off by tens of cm⁻¹, and can hide a weak instability. A mode can be low because its atoms are heavy, so these shares needn't show which atom is held most loosely.", "At 300 K its phonons are strongly damped. Heat then also shifts their frequencies, which is left out, and can change the value by a third or more. The widths and the four-phonon share may be too high, and the conductivity too low, since the crystal has stiff bonds, with phonons up to 928 cm⁻¹, and where such bonds swing, as in a molecular ion, this method can overstate four-phonon scattering.", "A separate calculation of its harmonic spectrum, by frozen waves, found no imaginary mode at its own wavevectors.", "The remaining notes are on the crystal's structure and ground state.", "At its size, the gap in r²SCAN is typically 20 to 40% too narrow, by our tests, and can be under half the real one."]}, "run_times": {"this_property": ["Drawing of randomly displaced supercells: 2 s on 4 vCPUs (AMD EPYC).", "r²SCAN single point, 74 runs: from 12 s (80 atoms, 4 k-points) to 58 s (100 atoms, 12 k-points) on 16 vCPUs (AMD EPYC), summing to 29 min.", "r²SCAN DFPT permittivity and Born charges with their ground state (20 atoms, 54 k-points, further k-points of its own for the field's response): 52 s on 16 vCPUs (AMD EPYC).", "phono3py and FourPhonon, phonon Boltzmann transport with three-phonon scattering and randomly sampled four-phonon processes, after a fit of force constants to given forces (20 atoms, 450 three-phonon q-points): 6.0 min on 16 vCPUs (AMD EPYC).", "Together these used 9.5 vCPU-hours."]}}